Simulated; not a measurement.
{"formula": "MnFe2Co3", "space_group": "P4/mmm", "property": "relaxed structure and formation energy", "method": {"name": "r²SCAN", "program": "dft", "known_error": "On magnetic metals in our tests, it missed measured formation enthalpies by 0.08 eV per atom and volumes by 2% on average. Its competing phases and elements may have used one too. Put on one zero, their energies agreed within 0.13 meV per atom in nine of ten, but about one magnetic run in fifty ended in another state."}, "notes": ["A learned potential took the relaxation's first steps, and DFT finished it. No distortion of lower symmetry was looked for, except any that an order of spins or orbitals brings, so the crystal may be unstable against one.", "The hull is built from a list of measured and predicted phases of these elements, in the same method. Most of those were relaxed by a learned potential and then loosely by DFT, which in a few left the potential's cell as it was.", "In our tests the cohesive energies of 22 transition metals missed by 0.4 eV per atom on average, and a compound carries its elements' errors in proportion.", "The states at the Fermi level are averaged over about 0.1 eV.", "A label such as Co1 counts that element's sites, in the structure's order.", "The formation energy is relative to antiferromagnetic δ-Mn (lower in r²SCAN than its usual form), ferromagnetic bcc Fe and ferromagnetic fcc Co (lower in r²SCAN than its usual form).", "Our list of phases has no other structure of this formula, so none was compared.", "r²SCAN puts the magnetic metals Cr, Fe and Co too low in energy beside many of their compounds, so one that has been made can seem unstable, most of all where that element is among its competing phases. In our tests, the formation energies of CoSb, Co₂P, Zr₂Co, HfCo₂, FeGe, FeSi and Cr₃Si lay about 0.1 to 0.2 eV per atom above measured ones, but those of Pt's alloys with Cr or Fe (CrPt₃, FePt, FePt₃ and Fe₃Pt) lay about as far below.", "r²SCAN can give a metal moments that are too large, or that the real one lacks, and can choose the wrong order."], "values": {"formation_energy_eV_per_atom": -0.226, "energy_above_hull_meV_per_atom": 2, "cohesive_energy_eV_per_atom": 4.68, "band_gap_eV": 0.0, "states_at_fermi_level_per_eV_per_atom": 0.15, "unenhanced_sommerfeld_coefficient_mJ_per_K2_per_mol_of_atoms": 0.34, "density_g_per_cm3": 8.25, "volume_Å3_per_atom": 11.51, "magnetic_order": "ferromagnetic", "kind_of_order_is_decided_in_this_method": true, "net_moment_μB_per_formula_unit": 14.01, "dimensions_of_bonding": 3, "is_polar": false, "nearest_neighbours_Å": {"Fe–Co": 2.42, "Mn–Co": 2.51}, "neighbours": {"Mn": "8 Co at 2.51 Å, 4 Mn at 2.84 Å and 2 Fe at 2.85 Å", "Fe": "8 Co (4 at 2.42 and 4 at 2.46 Å), 5 Fe (4 at 2.84 and 1 at 2.85 Å) and 1 Mn at 2.85 Å", "Co1": "8 Fe at 2.46 Å and 6 Co (2 at 2.78 and 4 at 2.84 Å)", "Co2": "4 Fe at 2.42 Å, 4 Mn at 2.51 Å and 5 Co (1 at 2.78 and 4 at 2.84 Å)"}, "lowest_mixture_of_other_formulas": [{"formula": "MnFe3Co4", "space_group": "P4/mmm", "share_of_atoms": 0.889, "formation_energy_eV_per_atom": -0.233, "structure_is_from": "Alexandria"}, {"formula": "MnCo2", "space_group": "Cmmm", "share_of_atoms": 0.056, "formation_energy_eV_per_atom": -0.151, "structure_is_from": "our own calculations"}, {"formula": "Mn2Co", "space_group": "I4/mmm", "share_of_atoms": 0.056, "formation_energy_eV_per_atom": -0.227, "structure_is_from": "our own calculations"}], "energy_above_that_mixture_meV_per_atom": 2}, "structure": {"cell": {"a": 2.841, "c": 8.556}, "sites": [["Mn", "1a", 0, 0, 0], ["Fe", "2g", 0, 0, 0.3335], ["Co", "1d", 0.5, 0.5, 0.5], ["Co", "2h", 0.5, 0.5, 0.1752]], "relaxed_in": "r²SCAN", "before_relaxation": {"source": "a calculated one from the Alexandria database", "space_group": "P4/mmm", "cell": {"a": 2.856, "c": 8.572}, "sites": [["Mn", "1a", 0, 0, 0], ["Fe", "2g", 0, 0, 0.3338], ["Co", "1d", 0.5, 0.5, 0.5], ["Co", "2h", 0.5, 0.5, 0.1731]]}}, "notes_on_the_results": {"notes": ["The relaxed crystal is itself among the listed phases, one from Alexandria."]}, "run_times": {"relaxation_and_ground_state": ["The learned potential PET-OMat, first guess at the structure, which DFT may not use (6 atoms): 9 s on 4 vCPUs (Intel Xeon).", "r²SCAN single point, 22 runs (spin-polarised): from 10 s (6 atoms, 128 k-points) to 34 s (12 atoms, 400 k-points, light settings) on 4 vCPUs, summing to 6.8 min.", "r²SCAN single point, 4 runs (12 atoms, 400 k-points, spin-polarised, light settings): 10 to 11 s each on 16 vCPUs (AMD EPYC), summing to 41 s.", "r²SCAN relaxation, 2 runs (6 atoms, 486 k-points, spin-polarised): 17 s (7 steps) and 24 s (6 steps) on 4 vCPUs (Intel Xeon).", "r²SCAN relaxation, 3 runs (spin-polarised): from 10 s (6 atoms, 1,152 k-points, 5 steps) to 23 s (12 atoms, 294 k-points, 10 steps) on 16 vCPUs (AMD EPYC), summing to 53 s.", "r²SCAN single point, 5 runs (6 atoms, 588 k-points, spin-polarised, light settings): 1.9 to 3.6 min each on 4 vCPUs, summing to 12 min.", "r²SCAN single point with band energies (6 atoms, 1,152 k-points, bands at 288 k-points, spin-polarised): 14 s on 16 vCPUs (AMD EPYC).", "Together these used 1.8 vCPU-hours."]}}